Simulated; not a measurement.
{"formula": "Cr3GaC", "space_group": "Pm-3m", "property": "surface energy and work function", "of": {"face": "(1 0 0)", "terminations": ["CrGa, with Cr2C at 1.98 Å beneath it as cut", "Cr2C, with CrGa at 1.98 Å beneath it as cut"]}, "method": {"name": "r²SCAN on a slab", "program": "dft", "known_error": "In our r²SCAN tests on four faces of Fe and Ni, work functions were 0.25 to 1.0 eV too low, and Fe's mean surface energy matched measurement; other magnets' are untested."}, "notes": ["The slab was started in the crystal's magnetic order, and no other was tried at the face.", "The surface stress is rough: in our test on one face of a metal, it went from 0.8 to 1.9 N/m with the mesh and the thickness.", "The moments are sizes, for each element's outermost atoms, however deep those lie. Each is within a sphere whose radius is about 0.4 of its atom's shortest bond, so a change in that bond at the face changes the value by that alone.", "The cut breaks 25.6 Cr–Cr (2.79 Å), 25.6 Cr–Ga (2.79 Å) and 6.4 Cr–C (1.98 Å) bonds per nm², for the two new faces together.", "The slab's two sides differ, so its energy and stress are their means, and any pair of numbers is in the order of the terminations.", "The slab is bare and stoichiometric. A learned potential (PET-OMat) chose its cut and starting positions, from which r²SCAN relaxed it, with its middle held. A reconstruction may have been missed, and no other thickness was tried.", "The remaining notes are on the crystal's structure and ground state.", "r²SCAN puts the magnetic metals Cr, Fe and Co too low in energy beside many of their compounds, so one that has been made can seem unstable, most of all where that element is among its competing phases.", "r²SCAN can give a metal moments that are too large, or that the real one lacks, and can choose the wrong order."], "structure": {"cell": {"a": 3.952}, "sites": [["Cr", "3c", 0, 0.5, 0.5], ["Ga", "1a", 0, 0, 0], ["C", "1b", 0.5, 0.5, 0.5]], "relaxed_in": "r²SCAN", "starting_structure": "a calculated one from the Alexandria database", "slab": {"atoms": 15, "thickness_A": 11.9, "surface_cell": {"a": 3.95, "b": 3.95, "gamma": 90.0}}}, "values": {"mean_surface_energy_J_per_m2": 1.72, "work_function_eV": [4.01, 4.34], "mean_tensile_surface_stress_averaged_over_directions_N_per_m": 0.5, "outer_atoms_move_out_from_slab_middle_A": [{"Cr": 0.09, "Ga": -0.21}, {"Cr": -0.05, "C": 0.16}], "moment_within_spheres_of_topmost_atoms_μB": [{"Cr": 2.98}, {"Cr": 2.56}], "their_moment_within_spheres_in_the_crystal_μB": [{"Cr": 2.11}, {"Cr": 2.11}]}, "ground_state": {"method": "r²SCAN", "program": "dft", "energy_above_hull_meV_per_atom": 81, "magnetic_order": "ferromagnetic"}, "run_times": {"this_property": ["The learned potential PET-OMat, first guess at the structure, which DFT may not use (5 atoms): 9 s on 4 vCPUs (AMD EPYC).", "The learned potential PET-OMat, screening and relaxations of candidate slabs, 3 runs (at most 96 atoms): from 39 s (1 face) to 3.5 min (7 faces) on 16 vCPUs (AMD EPYC), summing to 4.8 min.", "r²SCAN relaxation in a fixed cell (15 atoms, 100 k-points, spin-polarised, cell with vacuum, 5 steps): 55 s on 4 vCPUs (AMD EPYC).", "r²SCAN single point, 2 runs (spin-polarised): 66 s (5 atoms, 3,332 k-points) and 74 s (15 atoms, 196 k-points, cell with vacuum) on 4 vCPUs.", "r²SCAN relaxation in a fixed cell, 4 runs (spin-polarised, cell with vacuum): from 74 s (25 atoms, 49 k-points, 6 steps) to 3.5 min (20 atoms, 70 k-points, 10 steps) on 16 vCPUs (Intel Xeon), summing to 9.0 min.", "r²SCAN single point, 5 runs (spin-polarised): from 23 s (25 atoms, 100 k-points, cell with vacuum) to 5.2 min (50 atoms, 60 k-points, cell with vacuum) on 16 vCPUs, summing to 11 min.", "r²SCAN single point, 2 runs (5 atoms, spin-polarised): 1.8 min (2,900 k-points) and 2.1 min (3,360 k-points) on 4 vCPUs (Intel Xeon).", "Together these used 7.2 vCPU-hours.", "These runs were for 5 cuts of its faces together."]}}